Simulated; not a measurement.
{"material": "Tb on GaP(110)", "family": "semiconductors under one contact", "design": {"semiconductor": "GaP", "face": "(110)", "contact": "Tb"}, "name": "Tb on GaP(110)", "semiconductor": "GaP", "semiconductor_face": "(110)", "contact": "Tb", "contact_structure": "hcp", "contact_space_group": "P6_3/mmc", "spin": "none, so any magnetic order is left out", "terminating_element": null, "segregated_element": null, "method": "Periodic cells of alternating semiconductor and contact, each with two interfaces and its own orientation of the contact, which takes the strain. The learned potential PET-MAD chose each cell's endings and arrangement. Our DFT code then relaxed all but the semiconductor's middle in r²SCAN (PAW, 480 eV). A barrier joins r²SCAN's Fermi level to the bulk's HSE06 band edges through the electrostatic potential in that middle, with spin–orbit coupling in the valence edge. It and the interface energy are means of the cell's two interfaces. The interface energy is against the bulk semiconductor and the strained contact, whose strain energy is the learned potential's, at the chemical potentials given, which are in the middle of any range that is left free, and against the pure element for any added atoms. That with no reservoir has each cell at the potentials that favour it least, of those that the two crystals allow. A relaxation has settled once its forces are under 0.12 eV/Å and the next step promises under 0.03 eV, or once they are under 0.35 eV/Å and two steps have gained under 0.03 eV.", "check_against_measurements": {"summary": "The calculated electron barriers were compared with 84 published values, for cleanly laid metals and a few silicides on 16 semiconductors, and their difference between two semiconductors under one contact was 0.42 eV off (root mean square), or 0.38 eV without two partly finished cases. Diamond, SiC, GaN and ZnO were then set aside, as their barriers had been 0.6 to 1.2 eV off in separate checks of changing the contact, and on the other eleven it was 0.30 eV off, against 0.58 eV for predicting none, with barriers that were 0.16 eV too low on average, and nearly 0.4 eV on ZnS, ZnTe and CdTe. The difference between two contacts on one III–V crystal was worse than predicting none, and so was that between two nitrides or other such compounds on Si or Ge. On Ge, counting a later comparison, six of the seven contacts that were calculated under 0.35 eV measure 0.49 to 0.60. The ordered alloys, InAs, GaSb, AlSb, AlP, BP, BAs, BeTe, CdSe, the polar faces of CdS, compound contacts on any of these but Si and Ge, hole barriers, interface energies and the effect of changing the face are unchecked.", "properties": {"electron barrier": {"bar": "missed, with an error in a change of 0.42 eV, against a bar of 0.40 and 1.50 for predicting no change, once two partly finished cases are counted", "least_change_taken_as_resolved": "0.45 eV"}}, "failed": {"a barrier's change between two contacts on one III–V crystal": "an error in a change of 0.22 eV, against a bar of 0.40 and 0.17 for predicting no change", "a barrier's change between two nitrides or other such compounds on Si or Ge": "an error in a change of 0.36 eV, against a bar of 0.40 and 0.26 for predicting no change"}}, "known_limit": "Where our DFT code holds a lanthanide's 4f shell in the core, it uses pslibrary's PAW files with an added f projector. That projector was set by agreement with VASP, so a repeat in VASP isn't wholly independent.", "notes": ["the 4f electrons of Tb are held in the core, as for a trivalent atom", "every interface is clean and at 0 K; the search lets the outer 3 to 4 Å of each crystal mix, which for a reactive metal can take up most or all of the contact, as that may be only 11 Å thick", "the search is short and can miss the lowest arrangement, and the barriers have no image lowering or band bending", "the k-mesh is shifted to leave out the zone's centre, so states at a band's very edge aren't sampled; a negative barrier means that the Fermi level lies in the band, and its size is rough", "VASP supplied the band edges' small steps from the k-mesh to the true extrema, and the spin–orbit shift", "the learned potential was given Y in place of Tb"], "caution": "Some of these results are doubtful; see the notes after them.", "electron_barrier_eV": 1.16, "hole_barrier_eV": 1.08, "hse06_band_gap_eV": 2.23, "interface_energy_J_per_m2": -2.93, "interface_energy_with_no_reservoir_J_per_m2": -2.58, "values_are": "means over the cells", "cells_without_a_result": 0, "barrier_standard_error_eV": 0.09, "barrier_standard_error_is": "from these cells' scatter", "chemical_potentials_against_the_elements_eV": {"Ga": -0.53, "P": -0.53, "Tb": 0.0}, "cells": [{"contact_face": "(0001)", "contact_strains_percent": [6.6, -5.3], "area_angstrom2": 105.0, "formula": "Ga62P69Tb45", "electron_barrier_eV": 0.99, "hole_barrier_eV": 1.25, "interface_energy_J_per_m2": -3.05, "k_mesh": [4, 2, 1], "largest_force_eV_per_angstrom": 0.085, "relaxation_settled": true, "thickest_mixed_layer_angstrom": 7.2, "contact_atoms": 45, "contact_atoms_over_3.6_angstrom_from_the_semiconductors": 2, "structure_from_the_learned_potential": {"lattice_angstrom": [[-7.707, 5.45, 0.0], [-3.854, -10.9, 0.0], [-2.722, -2.346, 38.058]], "species": ["P", "Ga", "Tb", "Tb", "Tb", "Tb", "Tb", "Tb", "Tb", "Tb", "P", "P", "P", "P", "Tb", "Tb", "P", "Tb", "Ga", "Tb", "Tb", "Tb", "Tb", "Tb", "Ga", "Tb", "Ga", "P", "Ga", "Tb", "P", "P", "P", "P", "P", "Ga", "Ga", "Ga", "Ga", "Ga", "Ga", "Ga", "Ga", "Ga", "P", "P", "P", "P", "P", "Ga", "P", "Ga", "P", "Ga", "P", "Ga", "P", "Ga", "P", "Ga", "P", "Ga", "P", "Ga", "P", "Ga", "P", "Ga", "P", "Ga", "P", "Ga", "P", "Ga", "P", "Ga", "P", "Ga", "P", "Ga", "P", "Ga", "P", "Ga", "P", "Ga", "P", "Ga", "P", "Ga", "P", "Ga", "P", "Ga", "P", "Ga", "P", "Ga", "P", "Ga", "P", "Ga", "P", "Ga", "P", "Ga", "P", "Ga", "P", "Ga", "P", "Ga", "P", "Ga", "P", "Ga", "P", "Ga", "P", "P", "P", "P", "Ga", "Ga", "Ga", "Ga", "Ga", "P", "P", "Ga", "Ga", "Ga", "Ga", "P", "P", "P", "Tb", "Tb", "Ga", "Tb", "P", "Tb", "P", "P", "Tb", "P", "Tb", "Tb", "Tb", "Ga", "P", "Tb", "Tb", "Ga", "P", "P", "Tb", "P", "Tb", "Tb", "Tb", "Tb", "Tb", "Tb", "Tb", "P", "Ga", "Tb", "Tb", "Tb", "Tb", "Tb", "Tb", "Tb", "Tb", "Tb"], "cartesian_positions_angstrom": [[-8.515, 5.273, -17.408], [-6.827, -6.807, -16.937], [-5.65, -2.0, -16.792], [-7.974, -4.09, -16.259], [-3.777, 1.17, -16.412], [-7.392, 0.918, -15.912], [-6.156, 4.169, -16.073], [-4.149, -5.123, -15.866], [-4.182, -8.932, -15.732], [-2.116, -1.92, -15.681], [-6.016, -3.743, -14.252], [-1.88, -4.093, -14.007], [-5.392, 2.079, -14.224], [-9.622, -4.525, -14.183], [-9.204, -1.51, -14.172], [-7.155, -6.452, -13.98], [-2.391, 0.157, -13.895], [-5.21, -1.005, -13.741], [-4.377, -7.117, -13.474], [-3.914, -9.644, -12.278], [-4.043, -4.537, -12.288], [-7.383, 1.706, -12.24], [-3.662, 1.737, -12.016], [-7.716, -3.778, -11.871], [-7.496, -1.057, -11.8], [-2.304, -1.523, -11.628], [-10.181, -1.629, -11.341], [-7.351, 4.221, -11.378], [-5.164, -2.073, -11.066], [-8.763, -6.475, -10.173], [-9.838, -3.8, -9.885], [-5.714, -4.18, -9.853], [-1.924, -3.802, -9.806], [-2.037, 1.256, -9.796], [-5.657, 1.609, -9.756], [-7.704, 0.172, -9.672], [-3.607, -5.518, -9.563], [-4.106, -0.159, -9.558], [-7.781, 5.479, -9.415], [-5.784, -2.796, -7.822], [-5.823, -8.198, -7.756], [-1.937, -2.676, -7.731], [-9.623, -2.668, -7.77], [-5.689, 2.726, -7.6], [-7.678, -1.311, -7.81], [-7.668, -6.764, -7.707], [-3.866, -6.816, -7.669], [-7.661, 4.084, -7.575], [-3.893, -1.371, -7.605], [-3.848, 0.015, -5.729], [-5.797, -4.071, -5.815], [-7.691, -5.452, -5.769], [-5.796, 1.326, -5.756], [0.028, 0.056, -5.717], [-1.926, -4.086, -5.821], [-3.874, -5.428, -5.758], [-5.774, -9.533, -5.8], [-7.726, -0.035, -5.804], [-9.598, -4.057, -5.831], [-5.781, -8.175, -3.854], [-3.854, -1.362, -3.854], [-5.781, -2.725, -3.854], [-7.708, -6.812, -3.854], [-9.634, -2.725, -3.854], [-7.708, 4.088, -3.854], [-1.927, -2.725, -3.854], [-3.854, -6.812, -3.854], [-5.781, 2.725, -3.854], [-7.708, -1.362, -3.854], [-3.854, -5.45, -1.927], [-5.781, -9.538, -1.927], [-3.854, 0.0, -1.927], [-5.781, -4.088, -1.927], [-7.708, 0.0, -1.927], [-9.634, -4.088, -1.927], [-3.854, -10.9, -1.927], [-1.927, -4.088, -1.927], [-7.708, -5.45, -1.927], [-5.781, 1.362, -1.927], [-1.927, -2.725, 0.0], [-3.854, -6.812, 0.0], [-5.781, -8.175, 0.0], [-3.854, -1.362, 0.0], [-5.781, 2.725, 0.0], [-7.708, -1.362, 0.0], [-9.634, -2.725, 0.0], [-7.708, 4.088, 0.0], [-5.781, -2.725, 0.0], [-7.708, -6.812, 0.0], [-3.854, -10.9, 1.927], [-1.927, -4.088, 1.927], [-3.854, -5.45, 1.927], [-5.781, -9.538, 1.927], [-7.708, -5.45, 1.927], [-5.781, 1.362, 1.927], [-7.708, 0.0, 1.927], [-9.634, -4.088, 1.927], [-3.854, 0.0, 1.927], [-5.781, -4.088, 1.927], [-9.634, -2.725, 3.854], [-7.708, 4.088, 3.854], [-1.927, -2.725, 3.854], [-3.854, -6.812, 3.854], [-5.781, -2.725, 3.854], [-7.708, -6.812, 3.854], [-5.781, 2.725, 3.854], [-7.708, -1.362, 3.854], [-5.781, -8.175, 3.854], [-3.854, -1.362, 3.854], [-7.651, 0.063, 5.697], [-9.661, -4.172, 5.77], [-3.928, -10.932, 5.756], [-1.913, -4.104, 5.776], [-3.86, 0.081, 5.688], [-5.75, -4.1, 5.866], [-7.685, -5.468, 5.795], [-5.77, 1.468, 5.859], [-3.836, -5.492, 5.8], [-5.804, -9.48, 5.773], [-7.63, -1.348, 7.563], [-3.797, -1.296, 7.613], [-3.94, -6.899, 7.747], [-1.889, -2.733, 7.666], [-5.694, -2.685, 7.784], [-5.945, -8.276, 7.807], [-5.884, 2.881, 7.817], [-9.769, -4.799, 8.055], [-7.812, 4.342, 7.942], [-7.836, -6.516, 8.085], [-9.549, -2.332, 8.584], [-3.338, 0.536, 9.046], [-7.689, 0.087, 9.352], [-4.01, -5.551, 9.625], [-1.998, -4.195, 9.596], [-6.001, 1.63, 9.884], [-5.271, -3.514, 10.043], [-4.412, -9.956, 10.206], [-7.933, -4.366, 10.326], [-7.508, 3.348, 10.849], [-7.523, -8.056, 10.696], [-8.55, -1.643, 10.834], [-2.844, -1.801, 10.763], [-4.668, -7.332, 11.272], [-9.998, -5.643, 11.564], [-6.217, -1.825, 12.109], [-2.598, 0.573, 12.307], [-8.659, 0.836, 12.339], [-4.554, -4.899, 12.595], [-10.035, -2.791, 12.825], [-8.472, -6.451, 13.283], [-2.802, -2.761, 13.344], [-8.11, 4.563, 13.545], [-5.951, -8.081, 13.822], [-7.297, -4.058, 13.637], [-6.355, 0.351, 13.758], [-2.508, -5.886, 14.359], [-3.943, -0.664, 14.56], [-3.718, -9.377, 14.818], [-5.436, 2.317, 15.471], [-7.734, -1.372, 15.444], [-1.947, -3.531, 15.933], [-9.166, -5.023, 15.898], [-5.643, -4.406, 15.992], [-3.561, -7.211, 16.541], [-1.522, 0.615, 16.685], [-7.481, 3.657, 16.677], [-6.788, -7.354, 16.745], [-9.341, -6.715, 18.751], [-1.439, -1.572, 19.065], [-8.381, -2.491, 18.629], [-4.037, -8.998, 19.842], [-3.642, 1.494, 19.057], [-7.209, 1.016, 18.547], [-2.814, -4.902, 19.216], [-6.047, -5.722, 19.096], [-4.84, -1.885, 18.225]]}, "structure_relaxed_in_r2scan": {"lattice_angstrom": [[-7.707, 5.45, 0.0], [-3.854, -10.9, 0.0], [-2.826, -2.35, 37.927]], "species": ["P", "Ga", "Tb", "Tb", "Tb", "Tb", "Tb", "Tb", "Tb", "Tb", "P", "P", "P", "P", "Tb", "Tb", "P", "Tb", "Ga", "Tb", "Tb", "Tb", "Tb", "Tb", "Ga", "Tb", "Ga", "P", "Ga", "Tb", "P", "P", "P", "P", "P", "Ga", "Ga", "Ga", "Ga", "Ga", "Ga", "Ga", "Ga", "Ga", "P", "P", "P", "P", "P", "Ga", "P", "Ga", "P", "Ga", "P", "Ga", "P", "Ga", "P", "Ga", "P", "Ga", "P", "Ga", "P", "Ga", "P", "Ga", "P", "Ga", "P", "Ga", "P", "Ga", "P", "Ga", "P", "Ga", "P", "Ga", "P", "Ga", "P", "Ga", "P", "Ga", "P", "Ga", "P", "Ga", "P", "Ga", "P", "Ga", "P", "Ga", "P", "Ga", "P", "Ga", "P", "Ga", "P", "Ga", "P", "Ga", "P", "Ga", "P", "Ga", "P", "Ga", "P", "Ga", "P", "Ga", "P", "Ga", "P", "P", "P", "P", "Ga", "Ga", "Ga", "Ga", "Ga", "P", "P", "Ga", "Ga", "Ga", "Ga", "P", "P", "P", "Tb", "Tb", "Ga", "Tb", "P", "Tb", "P", "P", "Tb", "P", "Tb", "Tb", "Tb", "Ga", "P", "Tb", "Tb", "Ga", "P", "P", "Tb", "P", "Tb", "Tb", "Tb", "Tb", "Tb", "Tb", "Tb", "P", "Ga", "Tb", "Tb", "Tb", "Tb", "Tb", "Tb", "Tb", "Tb", "Tb"], "cartesian_positions_angstrom": [[-8.431, 5.254, -17.386], [-6.795, -6.787, -16.843], [-5.668, -1.998, -16.858], [-7.939, -4.015, -16.12], [-3.844, 1.214, -16.383], [-7.494, 0.908, -15.95], [-6.102, 4.178, -16.077], [-4.177, -5.1, -15.86], [-4.292, -8.97, -15.67], [-2.173, -1.862, -15.705], [-5.975, -3.788, -14.197], [-1.891, -4.037, -13.986], [-5.494, 2.02, -14.238], [-9.654, -4.5, -14.108], [-9.287, -1.447, -14.142], [-7.255, -6.476, -13.957], [-2.424, 0.206, -13.92], [-5.278, -1.026, -13.787], [-4.458, -7.075, -13.494], [-3.934, -9.556, -12.194], [-4.026, -4.523, -12.245], [-7.413, 1.723, -12.226], [-3.7, 1.736, -12.014], [-7.743, -3.765, -11.981], [-7.452, -1.046, -11.783], [-2.301, -1.512, -11.7], [-10.136, -1.664, -11.29], [-7.328, 4.258, -11.428], [-5.178, -2.078, -11.072], [-8.746, -6.413, -10.208], [-9.812, -3.775, -9.872], [-5.742, -4.178, -9.86], [-1.929, -3.795, -9.829], [-2.034, 1.261, -9.79], [-5.668, 1.587, -9.754], [-7.723, 0.171, -9.651], [-3.624, -5.529, -9.567], [-4.084, -0.174, -9.586], [-7.773, 5.474, -9.447], [-5.792, -2.813, -7.84], [-5.827, -8.219, -7.773], [-1.93, -2.678, -7.755], [-9.621, -2.68, -7.756], [-5.697, 2.712, -7.63], [-7.681, -1.315, -7.788], [-7.675, -6.783, -7.707], [-3.872, -6.831, -7.666], [-7.657, 4.086, -7.602], [-3.895, -1.386, -7.619], [-3.852, 0.005, -5.746], [-5.794, -4.072, -5.811], [-7.69, -5.457, -5.781], [-5.794, 1.33, -5.755], [0.024, 0.041, -5.735], [-1.926, -4.083, -5.821], [-3.871, -5.434, -5.77], [-5.774, -9.538, -5.797], [-7.721, -0.03, -5.8], [-9.6, -4.064, -5.815], [-5.781, -8.175, -3.854], [-3.854, -1.362, -3.854], [-5.781, -2.725, -3.854], [-7.708, -6.812, -3.854], [-9.634, -2.725, -3.854], [-7.708, 4.088, -3.854], [-1.927, -2.725, -3.854], [-3.854, -6.812, -3.854], [-5.781, 2.725, -3.854], [-7.708, -1.362, -3.854], [-3.854, -5.45, -1.927], [-5.781, -9.538, -1.927], [-3.854, 0.0, -1.927], [-5.781, -4.088, -1.927], [-7.708, 0.0, -1.927], [-9.634, -4.088, -1.927], [-3.854, -10.9, -1.927], [-1.927, -4.088, -1.927], [-7.708, -5.45, -1.927], [-5.781, 1.362, -1.927], [-1.927, -2.725, 0.0], [-3.854, -6.812, 0.0], [-5.781, -8.175, 0.0], [-3.854, -1.362, 0.0], [-5.781, 2.725, 0.0], [-7.708, -1.362, 0.0], [-9.634, -2.725, 0.0], [-7.708, 4.088, 0.0], [-5.781, -2.725, 0.0], [-7.708, -6.812, 0.0], [-3.854, -10.9, 1.927], [-1.927, -4.088, 1.927], [-3.854, -5.45, 1.927], [-5.781, -9.538, 1.927], [-7.708, -5.45, 1.927], [-5.781, 1.362, 1.927], [-7.708, 0.0, 1.927], [-9.634, -4.088, 1.927], [-3.854, 0.0, 1.927], [-5.781, -4.088, 1.927], [-9.634, -2.725, 3.854], [-7.708, 4.088, 3.854], [-1.927, -2.725, 3.854], [-3.854, -6.812, 3.854], [-5.781, -2.725, 3.854], [-7.708, -6.812, 3.854], [-5.781, 2.725, 3.854], [-7.708, -1.362, 3.854], [-5.781, -8.175, 3.854], [-3.854, -1.362, 3.854], [-7.629, 0.08, 5.688], [-9.652, -4.167, 5.786], [-3.91, -10.936, 5.769], [-1.899, -4.116, 5.742], [-3.828, 0.078, 5.707], [-5.756, -4.109, 5.849], [-7.702, -5.484, 5.822], [-5.743, 1.472, 5.866], [-3.818, -5.486, 5.807], [-5.773, -9.468, 5.786], [-7.554, -1.267, 7.569], [-3.736, -1.362, 7.585], [-3.871, -6.853, 7.748], [-1.833, -2.756, 7.641], [-5.667, -2.677, 7.762], [-5.853, -8.271, 7.866], [-5.859, 2.828, 7.896], [-9.813, -4.735, 8.123], [-7.79, 4.303, 7.91], [-7.832, -6.522, 8.085], [-9.454, -2.299, 8.539], [-3.451, 0.588, 8.851], [-7.681, 0.144, 9.371], [-3.985, -5.517, 9.639], [-2.011, -4.151, 9.598], [-6.125, 1.728, 10.078], [-5.303, -3.488, 10.017], [-4.4, -9.942, 10.184], [-7.931, -4.443, 10.323], [-7.588, 3.485, 10.825], [-7.452, -8.18, 10.507], [-8.573, -1.648, 10.786], [-2.91, -1.708, 10.691], [-4.629, -7.285, 11.277], [-10.063, -5.558, 11.628], [-6.273, -1.859, 12.116], [-2.603, 0.599, 12.263], [-8.639, 0.905, 12.27], [-4.505, -4.821, 12.602], [-10.025, -2.782, 12.824], [-8.546, -6.428, 13.292], [-2.744, -2.687, 13.272], [-8.149, 4.641, 13.588], [-5.955, -8.028, 13.712], [-7.294, -4.098, 13.566], [-6.412, 0.369, 13.792], [-2.454, -5.858, 14.306], [-3.965, -0.632, 14.513], [-3.741, -9.313, 14.824], [-5.476, 2.342, 15.459], [-7.747, -1.383, 15.467], [-2.014, -3.508, 15.858], [-9.215, -4.957, 16.005], [-5.681, -4.381, 15.948], [-3.545, -7.131, 16.496], [-1.577, 0.617, 16.645], [-7.551, 3.692, 16.594], [-6.732, -7.392, 16.692], [-9.472, -6.836, 18.806], [-1.5, -1.569, 18.974], [-8.483, -2.438, 18.621], [-4.218, -9.034, 19.726], [-3.791, 1.436, 18.878], [-7.286, 1.05, 18.521], [-2.906, -4.881, 19.125], [-6.213, -5.672, 19.03], [-4.986, -1.922, 18.207]]}}, {"contact_face": "(10-10)", "contact_strains_percent": [5.5, -3.2], "area_angstrom2": 42.0, "formula": "Ga26P31Tb17", "electron_barrier_eV": 1.27, "hole_barrier_eV": 0.96, "interface_energy_J_per_m2": -2.97, "rough_electron_barriers_at_the_semiconductors_upper_and_lower_faces_from_the_field_in_its_middle_eV": [1.1, 1.45], "k_mesh": [4, 4, 1], "largest_force_eV_per_angstrom": 0.091, "relaxation_settled": true, "thickest_mixed_layer_angstrom": 4.8, "contact_atoms": 17, "contact_atoms_over_3.6_angstrom_from_the_semiconductors": 2, "structure_from_the_learned_potential": {"lattice_angstrom": [[3.854, 5.45, 0.0], [-3.854, 5.45, 0.0], [-1.945, 1.294, 39.936]], "species": ["P", "Tb", "Tb", "Tb", "Tb", "P", "P", "P", "Tb", "Tb", "Ga", "P", "P", "Ga", "P", "P", "Ga", "Ga", "Ga", "Ga", "P", "P", "Ga", "P", "Ga", "P", "Ga", "P", "Ga", "P", "Ga", "P", "Ga", "P", "Ga", "P", "Ga", "P", "Ga", "P", "Ga", "P", "Ga", "P", "Ga", "P", "Ga", "P", "Ga", "P", "P", "P", "Ga", "Ga", "Ga", "Ga", "P", "P", "P", "P", "Tb", "Tb", "Ga", "Tb", "P", "Ga", "Tb", "Tb", "Tb", "Tb", "Tb", "Tb", "Tb", "Tb"], "cartesian_positions_angstrom": [[0.004, 1.538, -18.265], [-1.932, 5.078, -17.468], [1.991, 5.032, -17.461], [0.015, 7.645, -15.59], [0.069, 2.176, -15.508], [0.024, 4.906, -15.54], [0.027, 10.336, -15.459], [1.917, 7.589, -13.681], [1.942, 4.943, -13.52], [-1.899, 4.941, -13.502], [-1.908, 7.891, -11.869], [0.063, 4.126, -11.551], [-0.034, 9.582, -11.554], [1.938, 8.226, -11.398], [-1.919, 6.807, -9.727], [1.936, 6.808, -9.575], [0.012, 5.446, -9.616], [0.006, 10.892, -9.616], [-1.92, 8.172, -7.755], [1.933, 8.207, -7.673], [0.015, 4.094, -7.692], [-0.002, 9.545, -7.689], [0.003, 0.007, -5.771], [-1.923, 6.816, -5.802], [0.005, 5.456, -5.772], [1.93, 6.816, -5.772], [1.927, 2.725, -3.854], [0.0, 9.538, -3.854], [-1.927, 2.725, -3.854], [0.0, 4.088, -3.854], [0.0, 0.0, -1.927], [-1.927, 6.812, -1.927], [0.0, 5.45, -1.927], [1.927, 6.812, -1.927], [-1.927, 8.175, 0.0], [0.0, 9.538, 0.0], [-1.927, 2.725, 0.0], [0.0, 4.088, 0.0], [0.0, 0.0, 1.927], [-1.927, 6.812, 1.927], [0.0, 5.45, 1.927], [1.927, 6.812, 1.927], [1.927, 2.725, 3.854], [0.0, 9.538, 3.854], [-1.927, 2.725, 3.854], [0.0, 4.088, 3.854], [-0.005, 0.012, 5.758], [-1.93, 6.814, 5.795], [-0.001, 5.462, 5.758], [1.924, 6.819, 5.79], [-0.002, 4.057, 7.66], [-0.011, 9.508, 7.659], [1.92, 8.163, 7.737], [-1.933, 8.144, 7.754], [-0.019, 10.879, 9.504], [0.004, 5.426, 9.506], [1.919, 6.887, 9.704], [-1.934, 6.856, 9.731], [-0.11, 9.88, 11.679], [0.089, 4.431, 11.684], [0.001, 7.169, 11.956], [-0.028, 1.719, 11.957], [-1.938, 4.477, 12.949], [1.922, 4.358, 13.734], [-1.939, 6.898, 13.974], [1.915, 7.684, 14.274], [-0.062, 6.479, 16.016], [0.042, 1.036, 16.018], [-1.943, 3.659, 16.945], [1.92, 3.755, 17.223], [1.914, 6.566, 19.27], [-1.942, 6.339, 19.087], [-0.217, 9.123, 20.189], [0.168, 3.677, 20.153]]}, "structure_relaxed_in_r2scan": {"lattice_angstrom": [[3.854, 5.45, 0.0], [-3.854, 5.45, 0.0], [-1.957, 1.226, 40.041]], "species": ["P", "Tb", "Tb", "Tb", "Tb", "P", "P", "P", "Tb", "Tb", "Ga", "P", "P", "Ga", "P", "P", "Ga", "Ga", "Ga", "Ga", "P", "P", "Ga", "P", "Ga", "P", "Ga", "P", "Ga", "P", "Ga", "P", "Ga", "P", "Ga", "P", "Ga", "P", "Ga", "P", "Ga", "P", "Ga", "P", "Ga", "P", "Ga", "P", "Ga", "P", "P", "P", "Ga", "Ga", "Ga", "Ga", "P", "P", "P", "P", "Tb", "Tb", "Ga", "Tb", "P", "Ga", "Tb", "Tb", "Tb", "Tb", "Tb", "Tb", "Tb", "Tb"], "cartesian_positions_angstrom": [[0.035, 1.544, -18.302], [-1.934, 5.128, -17.51], [2.027, 5.066, -17.51], [0.107, 7.636, -15.707], [0.033, 2.166, -15.549], [0.029, 4.89, -15.565], [0.042, 10.312, -15.489], [1.902, 7.56, -13.647], [1.946, 4.906, -13.568], [-1.896, 4.922, -13.531], [-1.933, 7.884, -11.825], [0.062, 4.128, -11.549], [-0.042, 9.575, -11.548], [1.932, 8.23, -11.384], [-1.926, 6.799, -9.673], [1.932, 6.806, -9.557], [0.003, 5.444, -9.616], [0.002, 10.888, -9.616], [-1.924, 8.168, -7.743], [1.931, 8.197, -7.668], [0.012, 4.092, -7.689], [-0.004, 9.541, -7.688], [0.002, 0.0, -5.774], [-1.925, 6.818, -5.792], [0.002, 5.451, -5.774], [1.929, 6.814, -5.764], [1.927, 2.725, -3.854], [0.0, 9.538, -3.854], [-1.927, 2.725, -3.854], [0.0, 4.088, -3.854], [0.0, 0.0, -1.927], [-1.927, 6.812, -1.927], [0.0, 5.45, -1.927], [1.927, 6.812, -1.927], [-1.927, 8.175, 0.0], [0.0, 9.538, 0.0], [-1.927, 2.725, 0.0], [0.0, 4.088, 0.0], [0.0, 0.0, 1.927], [-1.927, 6.812, 1.927], [0.0, 5.45, 1.927], [1.927, 6.812, 1.927], [1.927, 2.725, 3.854], [0.0, 9.538, 3.854], [-1.927, 2.725, 3.854], [0.0, 4.088, 3.854], [-0.006, 0.005, 5.761], [-1.928, 6.811, 5.792], [0.004, 5.455, 5.762], [1.926, 6.823, 5.785], [0.009, 4.053, 7.652], [-0.012, 9.503, 7.651], [1.925, 8.166, 7.731], [-1.928, 8.128, 7.759], [-0.03, 10.885, 9.497], [0.026, 5.434, 9.5], [1.925, 6.902, 9.689], [-1.929, 6.842, 9.735], [-0.134, 9.891, 11.659], [0.131, 4.442, 11.664], [0.016, 7.177, 11.972], [-0.023, 1.729, 11.971], [-1.93, 4.468, 12.858], [1.933, 4.288, 13.775], [-1.934, 6.81, 13.968], [1.92, 7.807, 14.272], [-0.029, 6.495, 16.02], [0.018, 1.057, 16.031], [-1.934, 3.67, 16.964], [1.941, 3.795, 17.299], [1.905, 6.617, 19.302], [-1.93, 6.338, 19.099], [-0.185, 9.164, 20.251], [0.141, 3.71, 20.167]]}}, {"contact_face": "(10-10)", "contact_strains_percent": [5.5, -3.2], "area_angstrom2": 63.0, "formula": "Ga41P45Tb31", "electron_barrier_eV": 1.22, "hole_barrier_eV": 1.02, "interface_energy_J_per_m2": -2.78, "rough_electron_barriers_at_the_semiconductors_upper_and_lower_faces_from_the_field_in_its_middle_eV": [1.1, 1.33], "k_mesh": [4, 4, 1], "largest_force_eV_per_angstrom": 0.08, "relaxation_settled": true, "thickest_mixed_layer_angstrom": 5.1, "contact_atoms": 31, "contact_atoms_over_3.6_angstrom_from_the_semiconductors": 6, "structure_from_the_learned_potential": {"lattice_angstrom": [[3.854, 5.45, 0.0], [-7.707, 5.45, 0.0], [0.932, -2.992, 42.448]], "species": ["Tb", "Tb", "Tb", "Ga", "P", "Tb", "Tb", "Tb", "Tb", "P", "P", "Tb", "P", "P", "Tb", "Tb", "Ga", "Tb", "Ga", "Ga", "P", "P", "P", "Ga", "P", "Ga", "Ga", "Ga", "Ga", "Ga", "P", "P", "P", "Ga", "P", "Ga", "P", "Ga", "P", "Ga", "P", "Ga", "P", "Ga", "P", "Ga", "P", "Ga", "P", "Ga", "P", "Ga", "P", "Ga", "P", "Ga", "P", "Ga", "P", "Ga", "P", "Ga", "P", "Ga", "P", "Ga", "P", "Ga", "P", "Ga", "P", "Ga", "P", "Ga", "P", "P", "P", "P", "Ga", "Ga", "Ga", "Ga", "Ga", "Ga", "P", "P", "Ga", "P", "Ga", "P", "Tb", "Tb", "Tb", "P", "P", "P", "P", "Tb", "Tb", "Ga", "Ga", "Tb", "Tb", "Tb", "P", "Tb", "Tb", "Tb", "Tb", "Tb", "Tb", "Tb", "Tb", "Tb", "Tb", "Tb", "Tb"], "cartesian_positions_angstrom": [[-1.592, 7.36, -19.454], [-6.902, 5.659, -19.111], [-0.325, 3.986, -19.068], [-2.063, 8.971, -17.042], [0.381, 2.058, -17.002], [-1.603, 6.018, -16.064], [-4.25, 10.421, -15.535], [-4.952, 6.724, -15.529], [-3.693, 3.393, -14.841], [0.886, 6.081, -14.882], [-2.589, 8.3, -14.79], [0.045, 3.348, -14.376], [-3.27, 5.733, -13.54], [-6.85, 6.296, -13.504], [-1.128, 6.893, -12.359], [2.3, 5.693, -12.318], [-2.815, 9.672, -12.122], [-4.904, 7.488, -11.939], [-4.16, 4.337, -11.796], [-2.06, 3.038, -11.724], [0.03, 4.227, -11.625], [-1.973, 6.889, -9.714], [1.953, 6.869, -9.744], [-3.79, 10.787, -9.723], [-5.816, 6.816, -9.504], [-0.024, 5.494, -9.568], [-3.862, 5.458, -9.572], [-1.93, 8.186, -7.738], [-1.899, 2.73, -7.726], [-5.774, 8.179, -7.645], [0.011, 4.1, -7.688], [-3.835, 4.062, -7.702], [-3.864, 9.541, -7.716], [-3.843, 5.446, -5.778], [-1.932, 6.827, -5.798], [-7.698, 5.445, -5.783], [-5.777, 6.802, -5.749], [-0.012, 5.47, -5.765], [-1.917, 1.357, -5.801], [-1.927, 8.175, -3.854], [-3.854, 4.088, -3.854], [-5.781, 8.175, -3.854], [-3.854, 9.538, -3.854], [-1.927, 2.725, -3.854], [0.0, 4.088, -3.854], [-3.854, 5.45, -1.927], [-1.927, 6.812, -1.927], [-7.708, 5.45, -1.927], [-5.781, 6.812, -1.927], [0.0, 5.45, -1.927], [-1.927, 1.362, -1.927], [-1.927, 8.175, 0.0], [-3.854, 4.088, 0.0], [-5.781, 8.175, 0.0], [-3.854, 9.538, 0.0], [-1.927, 2.725, 0.0], [0.0, 4.088, 0.0], [-3.854, 5.45, 1.927], [-1.927, 6.812, 1.927], [-7.708, 5.45, 1.927], [-5.781, 6.812, 1.927], [0.0, 5.45, 1.927], [-1.927, 1.362, 1.927], [-1.927, 8.175, 3.854], [-3.854, 4.088, 3.854], [-5.781, 8.175, 3.854], [-3.854, 9.538, 3.854], [-1.927, 2.725, 3.854], [0.0, 4.088, 3.854], [-3.849, 5.428, 5.79], [-1.947, 6.81, 5.778], [-7.692, 5.483, 5.76], [-5.764, 6.825, 5.8], [-0.028, 5.461, 5.754], [-1.93, 1.334, 5.766], [-3.823, 9.558, 7.676], [-3.853, 4.013, 7.675], [-0.034, 4.101, 7.675], [-5.79, 8.228, 7.677], [-1.91, 2.646, 7.702], [-1.937, 8.128, 7.726], [-0.213, 5.349, 9.67], [-3.949, 10.544, 9.79], [-3.503, 4.984, 9.78], [-2.043, 6.896, 9.719], [1.963, 6.772, 9.762], [-5.511, 7.51, 9.976], [-5.633, 5.446, 11.021], [-1.889, 3.472, 10.954], [-4.973, 9.164, 11.551], [-2.162, 8.306, 12.188], [-0.432, 1.025, 12.587], [0.123, 5.097, 12.648], [-3.195, 2.63, 12.821], [-1.617, 6.373, 14.224], [-0.105, 2.927, 14.475], [-2.744, 10.005, 14.383], [-5.145, 8.786, 14.275], [-3.982, 5.188, 14.004], [-2.581, 2.685, 15.13], [1.693, 5.715, 15.391], [-0.787, 4.693, 16.457], [-2.014, 8.093, 16.284], [-7.164, 6.393, 16.346], [-4.523, 7.023, 16.192], [1.217, 7.186, 17.957], [2.503, 3.698, 17.902], [-3.951, 5.236, 18.068], [-3.342, 3.544, 21.077], [-4.643, 7.296, 21.148], [1.926, 5.416, 21.13], [-1.403, 6.334, 20.016], [-2.666, 9.98, 20.094], [-0.08, 2.718, 19.895], [-3.894, 5.319, 24.026], [-5.253, 9.38, 24.71], [1.12, 7.204, 24.044]]}, "structure_relaxed_in_r2scan": {"lattice_angstrom": [[3.854, 5.45, 0.0], [-7.707, 5.45, 0.0], [0.653, -3.011, 42.425]], "species": ["Tb", "Tb", "Tb", "Ga", "P", "Tb", "Tb", "Tb", "Tb", "P", "P", "Tb", "P", "P", "Tb", "Tb", "Ga", "Tb", "Ga", "Ga", "P", "P", "P", "Ga", "P", "Ga", "Ga", "Ga", "Ga", "Ga", "P", "P", "P", "Ga", "P", "Ga", "P", "Ga", "P", "Ga", "P", "Ga", "P", "Ga", "P", "Ga", "P", "Ga", "P", "Ga", "P", "Ga", "P", "Ga", "P", "Ga", "P", "Ga", "P", "Ga", "P", "Ga", "P", "Ga", "P", "Ga", "P", "Ga", "P", "Ga", "P", "Ga", "P", "Ga", "P", "P", "P", "P", "Ga", "Ga", "Ga", "Ga", "Ga", "Ga", "P", "P", "Ga", "P", "Ga", "P", "Tb", "Tb", "Tb", "P", "P", "P", "P", "Tb", "Tb", "Ga", "Ga", "Tb", "Tb", "Tb", "P", "Tb", "Tb", "Tb", "Tb", "Tb", "Tb", "Tb", "Tb", "Tb", "Tb", "Tb", "Tb"], "cartesian_positions_angstrom": [[-1.312, 7.35, -19.533], [-6.756, 5.804, -19.134], [0.005, 4.058, -18.996], [-1.617, 9.266, -17.116], [0.524, 2.115, -16.977], [-1.686, 5.883, -16.204], [-4.306, 10.392, -15.554], [-5.033, 6.586, -15.498], [-3.717, 3.215, -14.68], [0.802, 5.985, -14.975], [-2.683, 8.222, -15.258], [-0.058, 3.316, -14.354], [-3.274, 5.676, -13.563], [-6.943, 6.225, -13.507], [-1.237, 6.841, -12.252], [2.174, 5.601, -12.339], [-2.913, 9.606, -12.119], [-4.995, 7.427, -11.994], [-4.225, 4.316, -11.785], [-2.132, 2.947, -11.795], [-0.079, 4.191, -11.617], [-1.998, 6.859, -9.639], [1.922, 6.864, -9.77], [-3.779, 10.812, -9.767], [-5.825, 6.848, -9.49], [-0.033, 5.468, -9.57], [-3.916, 5.462, -9.58], [-1.952, 8.195, -7.705], [-1.924, 2.722, -7.744], [-5.77, 8.205, -7.64], [-0.005, 4.09, -7.684], [-3.858, 4.061, -7.705], [-3.868, 9.569, -7.726], [-3.855, 5.442, -5.786], [-1.943, 6.823, -5.781], [-7.704, 5.453, -5.79], [-5.778, 6.813, -5.752], [-0.019, 5.468, -5.772], [-1.927, 1.361, -5.801], [-1.927, 8.175, -3.854], [-3.854, 4.088, -3.854], [-5.781, 8.175, -3.854], [-3.854, 9.538, -3.854], [-1.927, 2.725, -3.854], [0.0, 4.088, -3.854], [-3.854, 5.45, -1.927], [-1.927, 6.812, -1.927], [-7.708, 5.45, -1.927], [-5.781, 6.812, -1.927], [0.0, 5.45, -1.927], [-1.927, 1.362, -1.927], [-1.927, 8.175, 0.0], [-3.854, 4.088, 0.0], [-5.781, 8.175, 0.0], [-3.854, 9.538, 0.0], [-1.927, 2.725, 0.0], [0.0, 4.088, 0.0], [-3.854, 5.45, 1.927], [-1.927, 6.812, 1.927], [-7.708, 5.45, 1.927], [-5.781, 6.812, 1.927], [0.0, 5.45, 1.927], [-1.927, 1.362, 1.927], [-1.927, 8.175, 3.854], [-3.854, 4.088, 3.854], [-5.781, 8.175, 3.854], [-3.854, 9.538, 3.854], [-1.927, 2.725, 3.854], [0.0, 4.088, 3.854], [-3.845, 5.429, 5.794], [-1.934, 6.808, 5.78], [-7.68, 5.474, 5.773], [-5.754, 6.825, 5.8], [-0.009, 5.462, 5.754], [-1.916, 1.339, 5.757], [-3.799, 9.546, 7.7], [-3.844, 4.025, 7.691], [-0.006, 4.11, 7.664], [-5.776, 8.221, 7.696], [-1.888, 2.669, 7.682], [-1.914, 8.115, 7.743], [-0.123, 5.368, 9.662], [-3.905, 10.546, 9.821], [-3.478, 4.99, 9.812], [-2.002, 6.884, 9.751], [2.03, 6.79, 9.703], [-5.554, 7.529, 10.016], [-5.569, 5.474, 11.098], [-1.891, 3.418, 10.966], [-4.998, 9.215, 11.536], [-2.177, 8.275, 12.231], [-0.494, 0.975, 12.651], [0.012, 5.073, 12.694], [-3.216, 2.558, 12.818], [-1.672, 6.395, 14.254], [-0.138, 2.895, 14.522], [-2.79, 9.977, 14.398], [-5.188, 8.765, 14.237], [-4.051, 5.203, 13.98], [-2.608, 2.705, 15.138], [1.628, 5.715, 15.396], [-0.824, 4.657, 16.502], [-2.043, 8.094, 16.368], [-7.172, 6.343, 16.378], [-4.562, 7.043, 16.192], [1.218, 7.15, 17.998], [2.408, 3.646, 17.925], [-3.893, 5.239, 18.055], [-3.476, 3.773, 21.025], [-4.644, 7.22, 21.089], [2.021, 5.268, 21.127], [-1.334, 6.364, 20.007], [-2.704, 9.989, 19.951], [-0.16, 2.719, 19.894], [-3.694, 5.234, 24.12], [-5.438, 9.607, 24.781], [1.02, 7.247, 23.608]]}}], "notes_on_the_results": {"notes": ["in cells 1, 2 and 3 the two interfaces together are rich in the semiconductor's anions, as the search could choose among a face's endings and add atoms; a real contact with fewer to draw on could have another barrier", "in all of its cells the two crystals have mixed, so the interface isn't abrupt: the barrier there is that of the mixed layer found, and not of the contact's own crystal and face, and the interface energy includes the heat of that reaction, as far as this thin cell and short search let it go", "the search could add or remove atoms at the chemical potentials given, as if from a reservoir, and the interface energy includes what that gained; had the two crystals been their only source, with pure elements left over, the same cells would give −2.58 J/m², or less if those elements reacted in turn"]}, "run_times": ["structure search with the learned potential PET-MAD, 3 runs (74 to 176 atoms): 334 to 791 s each on 16 vCPUs (AMD EPYC).", "r²SCAN relaxation in our DFT code, 3 runs (74 to 176 atoms): 59 to 400 s each on 16 vCPUs (AMD EPYC).", "r²SCAN single point in our DFT code (176 atoms): 3,198 s on 16 vCPUs (Intel Xeon).", "r²SCAN single point in our DFT code, 2 runs (74 to 117 atoms): 169 to 289 s each on 16 vCPUs (Intel Xeon)."]}